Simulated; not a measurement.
{"conductor": "Cu3Al (space group Pmmn)", "space_group": "Pmmn (59)", "shape": "a free-standing wire along [010]", "atoms_in_the_bare_cut's_repeat": "Al2Cu6", "nominal_diameter_nm_at_r²SCAN's_lattice": 0.49, "series": ["The wires of Cu3Al (space group Pmmn) along [010]"], "about": "The ballistic conductance counts the channels that are open along the current, with the atoms at rest. It's the most that this perfect periodic structure could pass, with ideal contacts, and isn't a resistivity: a real line conducts far less once it's longer than a mean free path, and roughness can scatter its surface's states most.", "method": "Plane-wave PAW DFT in VASP, in r²SCAN, PBEsol and RPBE, at 450 eV, with the datasets Al and Cu, about 11 Å of vacuum and no dipole correction. The structure is r²SCAN's, and in PBEsol and RPBE it's scaled evenly to that method's own bulk volume, without being relaxed again. The self-consistent run, which gives the work function, has a Gaussian smearing of 0.06 eV, and k-points that span 60 Å or more. In its fixed potential we took the bands and their slopes at 61 k-points in r²SCAN, on a mesh that is 7 times as fine near the Fermi level. Our own script then continued each level linearly across its cell of that mesh, found the chemical potential at 300 K, and averaged the number of open channels over the electrons' energies. The bulk's values are calculated likewise, along the same direction. The nominal diameter and cross-section are those of a cylinder that holds the conductor's atoms at the bulk's mean volume for an atom. The excess energy is at 0 K, over as much of the bulk crystal as its atoms make. 1 fΩ m² is 10⁻¹⁵ Ω m², and one quantum is 77.5 µS.", "structure_found_by": "Of the round cuts of about this diameter through the crystal, we took the one that breaks the fewest bonds for its girth and keeps near the formula, by a count of bonds and not by DFT. It keeps r²SCAN's bulk lattice along its axis, in the shortest repeat. PBEsol relaxed all its atoms, both as cut and from a shaken start with no symmetry. The shaken one ended no lower, to within 5 meV, so r²SCAN then relaxed the other. Longer repeats and other packings weren't searched, so it needn't be the lowest form, and a real wire might reconstruct or break up. r²SCAN's relaxation has 0.1 eV of smearing, and k-points that span 80 Å or more. With those it also tried a start with parallel moments and one with mixed signs. No moment of 0.1 μB stayed that lowers the cell by 3 meV. r²SCAN's final run at that structure had no spin and a conductance along [010] of 1.08 per fΩ m². Another start ended 5 meV lower, with a largest moment of 0.02 μB and a conductance along [010] of 0.826 per fΩ m². On k-points that span 150 Å, a new start gained 4.1 meV at best. We then relaxed it once more, from that other start, with those k-points and the final run's smearing, and with each stage taking the last one's density. It then lay 4 meV below the first of those two states. The results are all at this last structure, where the other methods have no spin, unless a start from r²SCAN's moments, scaled up, ended over 3 meV lower, and a gain of under 30 meV held on denser k-points. Another magnetic order may be lower still.", "tests": "Our sums gave free electrons' exact conductance within 1% in one, two and three dimensions, but they can miscount at a node or a small gap, usually upwards, unless the mesh there is very fine. Several metals' bulk conductances are within about 1% of those that a second code, our DFT code, gave by another method, and CoSi's and CuAl2's within 3%. A finer mesh moved most tested bulks' by at most about 1%. In six wires, of Cu, Ru, Mo, NiAl, CoSi and NbAs, a cutoff of 600 eV, 5 Å more vacuum or denser k-points in the self-consistent run moved r²SCAN's conductance by at most 1.3%, its excess energy by 0.2% and its work function by 0.09 eV (2%). Two other settings matter more. ", "lab_check": "The conductance hasn't been checked against measurements. The work functions missed our check, on 24 clean faces of ten elements, in films of 1.5 nm or more, against Derry, Kern and Worth's recommended values (as arXiv:1902.07811 quotes them). On average r²SCAN's were 0.28 eV (5.9%) off, PBEsol's 0.20 eV (4.2%) and RPBE's 0.41 eV (8.7%), mostly too low, where our mark was 5%. Their changes between faces were 38 to 43% off, against a mark of 35%, though about 89% had the right sign.", "doubts": ["Some of these results are doubtful; see the notes after them."], "results": {"r²SCAN": {"ballistic_conductance_along": {"[010]": {"in_quanta_of_2e2_over_h": 2.0, "per_area_of_the_cross_section_per_fOhm_m2": 0.826, "the_bulk's_per_fOhm_m2": 0.942, "over_the_bulk's": 0.876, "quanta_with_the_chemical_potential_shifted_by_eV": {"-0.2": 2.48, "+0.1": 1.78}, "percent_in_the_up_spin": 25, "conductivity_over_the_bulk's_if_all_states_had_one_lifetime": 1.09}}, "density_of_states_at_the_chemical_potential_per_eV_and_atom_of_the_conductor": 0.249, "the_bulk's_density_of_states": 0.305, "work_function_eV": 4.27, "excess_energy_eV_per_atom": 1.119, "excess_energy_per_nominal_surface_J_m2": 1.82, "moments_in_the_atoms'_spheres_muB": {"least": 0.01, "most": 0.02, "sum": 0.14}}, "PBEsol": {"lengths_scaled_by": 0.998, "ballistic_conductance_along": {"[010]": {"in_quanta_of_2e2_over_h": 2.67, "per_area_of_the_cross_section_per_fOhm_m2": 1.11, "the_bulk's_per_fOhm_m2": 0.96, "over_the_bulk's": 1.16, "quanta_with_the_chemical_potential_shifted_by_eV": {"-0.2": 2.5, "-0.1": 2.97, "+0.1": 1.23, "+0.2": 1.99}, "conductivity_over_the_bulk's_if_all_states_had_one_lifetime": 1.13}}, "density_of_states_at_the_chemical_potential_per_eV_and_atom_of_the_conductor": 0.51, "the_bulk's_density_of_states": 0.322, "work_function_eV": 4.29, "excess_energy_eV_per_atom": 1.15, "excess_energy_per_nominal_surface_J_m2": 1.88}, "RPBE": {"lengths_scaled_by": 1.0232, "ballistic_conductance_along": {"[010]": {"in_quanta_of_2e2_over_h": 2.62, "per_area_of_the_cross_section_per_fOhm_m2": 1.03, "the_bulk's_per_fOhm_m2": 0.953, "over_the_bulk's": 1.08, "quanta_with_the_chemical_potential_shifted_by_eV": {"-0.2": 2.11, "-0.1": 2.84, "+0.1": 1.3, "+0.2": 2.57}, "conductivity_over_the_bulk's_if_all_states_had_one_lifetime": 1.03}}, "density_of_states_at_the_chemical_potential_per_eV_and_atom_of_the_conductor": 0.6, "the_bulk's_density_of_states": 0.336, "work_function_eV": 4.06, "excess_energy_eV_per_atom": 0.858, "excess_energy_per_nominal_surface_J_m2": 1.33, "another_state_of_the_spins": {"from": "larger starting moments", "moments_muB": {"least": 0.01, "most": 0.02, "sum": 0.1}, "check": "With k-points that span 150 Å, starting from larger moments lowered the cell by 0.88 meV at best, perhaps in another state. That is under 3 meV, so a run with no spin is kept.", "conductance_per_area_per_fOhm_m2": {"[010]": 0.834}}}}, "agreement_on_the_conductance_per_area": {"[010]": {"range_across_methods_as_percent_of_their_mean": 29, "it_is": "above the bulk's in some methods, and below it in others"}}, "inside_the_wire": {"about": "In r²SCAN. The shares of the conductance along [010] weigh each state by its projections on the atoms' spheres, which favour d orbitals.", "a_bond_joins_atoms_of_the_ideal_cut_within_A": 3.08, "percent_of_the_bulk's_bonds_lost": 46, "mean_change_in_a_bond's_length_percent": -1.6, "widest_distance_across_between_nuclei_A": 3.0, "percent_of_atoms_that_lost_a_bond": 100, "percent_of_the_conductance_on_those": 100}, "structure_in_r²SCAN": {"repeat_A": [[5.1371, 0.0, 0.0]], "currents'_directions": {"[010]": [1.0, 0.0, 0.0]}, "atoms_A": [["Cu", 1.281, 2.464, 5.504], ["Cu", 3.856, 2.464, 5.505], ["Cu", 2.569, 2.828, 7.546], ["Al", 0.0, 2.814, 7.579], ["Cu", 1.288, 4.886, 7.226], ["Cu", 3.85, 4.886, 7.226], ["Cu", 0.0, 4.522, 5.184], ["Al", 2.568, 4.536, 5.151]]}, "notes_on_the_results": {"doubts": ["It has moments in r²SCAN, unlike the bulk in these runs. r²SCAN tends to overestimate a metal's moments, so they may be too large or spurious.", "Only r²SCAN's values are of a state with spin, as the other methods' final runs have none, which is part of their spread.", "In r²SCAN two starts ended in different states of the spins, and this is the lowest that we found.", "In PBEsol and RPBE the conductance changes by over half within 0.1 eV of the chemical potential, so a small error in the levels would move it much.", "In RPBE two starts ended in different states of the spins. "]}, "run_times": ["r²SCAN relaxation of a bulk crystal, in VASP, 2 runs (8 atoms): 101 to 342 s each on 16 vCPUs (AMD EPYC, Intel Xeon).", "r²SCAN bands of a bulk crystal, in VASP (8 atoms): 1,508 s on 32 vCPUs (AMD EPYC).", "PBEsol relaxation of a bulk crystal, in VASP, 2 runs (8 atoms): 50 to 283 s each on 16 vCPUs (AMD EPYC).", "PBEsol bands of a bulk crystal, in VASP (8 atoms): 558 s on 32 vCPUs (AMD EPYC).", "RPBE relaxation of a bulk crystal, in VASP, 2 runs (8 atoms): 68 to 241 s each on 16 vCPUs (AMD EPYC).", "RPBE bands of a bulk crystal, in VASP (8 atoms): 674 s on 32 vCPUs (AMD EPYC).", "PBEsol relaxation of a wire, in VASP, 2 runs (8 atoms): 35 to 65 s each on 16 vCPUs (AMD EPYC, Intel Xeon).", "r²SCAN relaxation of a wire, in VASP (8 atoms): 740 s on 16 vCPUs (AMD EPYC).", "r²SCAN single point of a wire, in VASP, 8 runs (8 atoms): 56 to 529 s each on 16 vCPUs (AMD EPYC, Intel Xeon).", "r²SCAN bands of a wire, in VASP, 2 runs (8 atoms): 534 to 922 s each on 16 vCPUs (AMD EPYC).", "r²SCAN single point of a bulk crystal, in VASP (8 atoms): 885 s on 16 vCPUs (Intel Xeon).", "PBEsol bands of a wire, in VASP, 2 runs (8 atoms): 229 to 321 s each on 16 vCPUs (AMD EPYC, Intel Xeon).", "PBEsol single point of a bulk crystal, in VASP (8 atoms): 197 s on 16 vCPUs (AMD EPYC).", "RPBE bands of a wire, in VASP, 3 runs (8 atoms): 278 to 652 s each on 16 vCPUs (AMD EPYC, Intel Xeon).", "RPBE single point of a bulk crystal, in VASP (8 atoms): 143 s on 16 vCPUs (AMD EPYC).", "r²SCAN relaxation and then bands of a wire, in VASP (8 atoms): 2,289 s on 16 vCPUs (AMD EPYC).", "PBEsol single point of a wire, in VASP (8 atoms): 93 s on 16 vCPUs (Intel Xeon).", "RPBE single point of a wire, in VASP, 4 runs (8 atoms): 71 to 286 s each on 16 vCPUs (AMD EPYC, Intel Xeon)."]}